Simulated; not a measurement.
{"formula": "GaP", "space_group": "F-43m", "property": "a dopant's or impurity's charge states, levels and formation energy", "of": {"defect": "interstitial Fe"}, "series": ["Guests between the atoms in GaP (F-43m)", "Fe between the atoms in different crystals"], "results": {"r²SCAN": {"method": {"name": "r²SCAN supercell at one k-point, searched from several starting structures in PBEsol, with more supplied afterwards, corrected for its size, and set against HSE06's band edges, with the energies of the states that are stable or nearly so from a larger supercell of 128 atoms", "program": "VASP 6.6.1 for the supercells and the alignment of the band edges, and our DFT code for the host's permittivities, gap in HSE06 and competing phases, with our own scripts for the search, the relaxations and the size correction", "known_error": "As it's run here, against 10 measured levels of interstitials (all in Si or Ge), this method was 0.08 eV off on average, or 7% of the gap (18% at worst), where guessing mid-gap is 27% off. Any that it didn't find in the gap (2) count as at its edge. That passed our mark. The tests of the method as it's run here weren't blind: the calculation, and our rules for which values count, were refined after results on those cases had been seen, though nothing was fitted to them. Formation energies were checked only for 8 interstitial 3d metals in Si, and were 0.43 eV (16%) from measured ones on average, and mostly too low.", "formation_energies": "They are VASP's, all lowered by 0.02 eV, which is our DFT code's difference from it on single points at a charge of +1, each with its own elements. That is because VASP's PAW files here are lighter."}, "values": {"host_band_gap_in_HSE06_eV": 2.26, "stable_charges": [2, 1, 0], "transition_levels": [{"charges": "+2/+1", "above_valence_band_eV": 0.37, "below_conduction_band_eV": 1.89}, {"charges": "+1/0", "above_valence_band_eV": 1.37, "below_conduction_band_eV": 0.89}], "formation_energy_with_fermi_level_at_valence_band_top_eV": {"+3": 1.56, "+2": 1.1, "+1": 1.47, "0": 2.83, "-1": 5.18, "-2": 7.5}, "formation_energy_with_fermi_level_in_mid_gap_eV": 2.6, "growth_for_these_energies": {"favours_the_defect": "most", "chemical_potentials_from_elements_at_0_K_eV": {"Fe": -0.09}, "in_equilibrium_with": ["solid Fe₃Ga from the Materials Project", "solid FeP from the Materials Project"]}, "unpaired_electrons": {"+2": 4, "+1": 3, "0": 2}, "capture_of_a_carrier": {"charge_before": 0, "captures": "hole", "zero_phonon_line_eV": 1.37, "relaxation_energy_eV": 0.45, "mean_phonon_energy_meV": null, "huang_rhys_factor": null, "classical_barrier_to_nonradiative_capture_eV": null, "emission_peak_if_radiative_eV": 0.92, "emission_width_at_300_K_eV": null}}, "bader_charges": {"method": "Bader's partition of r²SCAN's density in our DFT code, on VASP's structures and spins, in units of e. They are usually much smaller than formal charges.", "by_the_cell's_charge": {"+2": {"guest": 0.76, "nearest_neighbours": [{"element": "Ga", "count": 6, "mean_charge": 0.91, "in_the_perfect_crystal": 0.92}, {"element": "P", "count": 4, "mean_charge": -0.96, "in_the_perfect_crystal": -0.92}]}, "+1": {"guest": 0.59, "nearest_neighbours": [{"element": "Ga", "count": 6, "mean_charge": 0.9, "in_the_perfect_crystal": 0.92}, {"element": "P", "count": 4, "mean_charge": -0.98, "in_the_perfect_crystal": -0.92}]}, "0": {"guest": 0.37, "nearest_neighbours": [{"element": "Ga", "count": 4, "mean_charge": 0.84, "in_the_perfect_crystal": 0.92}, {"element": "P", "count": 6, "mean_charge": -0.95, "in_the_perfect_crystal": -0.92}]}}}, "second_code": {"method": "Our DFT code repeated the stable states in r²SCAN as single points on VASP's structures and spins, with its own PAW files and its own energies of the elements. It then searched each for a lower electronic state, with the spin free and the atoms held. The structures, the band edges, any change in a larger supercell and any hydrogen-like estimate are taken from the first calculation, so those aren't checked.", "levels_above_valence_band": {"(+2/+1)": {"VASP_eV": 0.37, "dft_eV": 0.37, "difference_as_percent_of_the_gap": 0.0}, "(+1/0)": {"VASP_eV": 1.37, "dft_eV": 1.38, "difference_as_percent_of_the_gap": 0.6}}, "formation_energy_from_the_elements_in_mid_gap": {"VASP_eV": 2.52, "dft_eV": 2.5, "difference_as_percent": -0.7}, "search_by_charge": {"+2": "It found no state more than 0.05 eV lower.", "+1": "It found no state more than 0.05 eV lower.", "0": "It found no state more than 0.05 eV lower."}}}, "HSE06": {"method": {"name": "HSE06 supercell at one k-point, with the atoms relaxed from where r²SCAN left them after a search in PBEsol, and from the structures that were supplied afterwards, and corrected for its size, with r²SCAN's changes of energy in a larger supercell of 128 atoms", "program": "Our DFT code, after the semilocal runs in VASP 6.6.1, with our own scripts for the search, the relaxations and the size correction", "known_error": "As it's run here, against 9 measured levels of interstitials (all in Si or Ge), this method was 0.13 eV off on average, or 12% of the gap (28% at worst), where guessing mid-gap is 26% off. Any that it didn't find in the gap (2) count as at its edge. That missed our pass mark, since it lacked over a fifth of the levels. It gave no value for 1 more. The tests of the method as it's run here weren't blind: the calculation, and our rules for which values count, were refined after results on those cases had been seen, though nothing was fitted to them."}, "values": {"host_band_gap_eV": 2.26, "stable_charges": [2, 1, 0], "transition_levels": [{"charges": "+2/+1", "above_valence_band_eV": 0.41, "below_conduction_band_eV": 1.85}, {"charges": "+1/0", "above_valence_band_eV": 1.76, "below_conduction_band_eV": 0.5}], "capture_of_a_carrier": {"charge_before": 0, "captures": "hole", "zero_phonon_line_eV": 1.76, "relaxation_energy_eV": 0.37, "mean_phonon_energy_meV": null, "huang_rhys_factor": null, "classical_barrier_to_nonradiative_capture_eV": null, "emission_peak_if_radiative_eV": 1.39, "emission_width_at_300_K_eV": null}}}, "DD-RSH-CAM": {"method": {"name": "DD-RSH-CAM supercell at one k-point, with the atoms relaxed from where r²SCAN left them after a search in PBEsol, and also from where the other hybrid did, and from the structures that were supplied afterwards, and corrected for its size, with r²SCAN's changes of energy in a larger supercell of 128 atoms", "program": "Our DFT code, after the semilocal runs in VASP 6.6.1, with our own scripts for the search, the relaxations and the size correction", "known_error": "As it's run here, against 9 measured levels of interstitials (all in Si or Ge), this method was 0.23 eV off on average, or 20% of the gap (54% at worst), and mostly too high, where guessing mid-gap is 26% off. Any that it didn't find in the gap (2) count as at its edge. That missed our pass mark, since it lacked over a fifth of the levels. It gave no value for 1 more. The tests of the method as it's run here weren't blind: the calculation, and our rules for which values count, were refined after results on those cases had been seen, though nothing was fitted to them."}, "values": {"host_band_gap_eV": 2.31, "stable_charges": [2, 1, 0], "transition_levels": [{"charges": "+2/+1", "above_valence_band_eV": 1.08, "below_conduction_band_eV": 1.24}, {"charges": "+1/0", "above_valence_band_eV": 2.25, "below_conduction_band_eV": 0.06, "doubt": "One of its states may have a widely spread carrier, so it is less sure"}], "capture_of_a_carrier": {"charge_before": 2, "captures": "electron", "zero_phonon_line_eV": 1.24, "relaxation_energy_eV": 0.16, "mean_phonon_energy_meV": 29, "huang_rhys_factor": 5.5, "classical_barrier_to_nonradiative_capture_eV": 1.81, "emission_peak_if_radiative_eV": 1.08, "emission_width_at_300_K_eV": 0.22}}}}, "agreement": "The functionals r²SCAN, HSE06 and DD-RSH-CAM agree that this defect can turn positive (a donor level), and that it is stable at a charge of +2, +1 and 0. A level counts here however deep it is, and needn't dope the crystal. Of the levels that can be compared, (+1/0) differs most: r²SCAN, HSE06 and DD-RSH-CAM put it 61%, 78% and 97% of the way up their gaps, and differ by 36% of the gap. These results aren't independent: they share the structures that were supplied, the hybrids otherwise start from r²SCAN's structures and spins, or from each other's, and try no other charge, and r²SCAN takes HSE06's band edges.", "formation_energy_from_the_elements_in_mid_gap": {"about": "The guest comes from its element at 0 K, and any atom that it replaces returns to its own, so no compound limits their chemical potentials. The Fermi level is in the middle of HSE06's gap, and each method has its own lowest charge there. The elements have r²SCAN's structures and magnetic orders in each method, but for weak moments and moves worth under 0.05 eV, and any change that r²SCAN found in a larger supercell is added in each, unless the notes on HSE06 say otherwise. Unless it's noted otherwise, the r²SCAN and rev-vdW-DF2 values are VASP's, shifted by our DFT code's difference from it on single points in r²SCAN. The HSE06 value comes from the same code and supercells as its levels, with no dispersion forces. The rev-vdW-DF2 value comes from single points in VASP on r²SCAN's structures and spins, at each charge within 0.5 eV of the lowest in r²SCAN. HSE06's and rev-vdW-DF2's formation energies haven't been checked against measurements. HSE06's value rests on elemental Fe, and a hybrid is poorly suited to a magnetic metal.", "r²SCAN": {"program": "VASP, shifted towards our DFT code", "charge": 1, "energy_eV": 2.5}, "HSE06": {"program": "our DFT code", "charge": 1, "energy_eV": 2.06, "by_charge_with_fermi_level_at_valence_band_top_eV": {"+2": 0.51, "+1": 0.93, "0": 2.69}}, "rev-vdW-DF2": {"program": "VASP, shifted towards our DFT code", "charge": 1, "energy_eV": 2.65}, "agreement": {"on_the_sign": "they agree", "spread_eV": 0.59, "spread_as_percent_of_the_mean_size": 25}}, "explaining_quantities": {"about": "These are for the first supercell, and the charges that came out stable, except those whose energy is only an estimate. Each functional relaxes from the last one's structure, and stops once it's predicted to gain under 8 meV more (16 in r²SCAN, after its first step), so distances may be a few hundredths of an Å off its own minimum, or still the last one's. One k-point can split bonds that should be equal, by as much as 6% for a soft centre in a narrow gap, and so a splitting of that size doesn't show a real distortion. A guest's move off its site may be false too. Orbitals are Kohn–Sham ones at the supercell's one k-point, which misses the band edges, and count from that functional's own valence-band top with no correction for the cell's charge, so they aren't transition levels. The nearest atoms needn't all be bonded.", "host_band_edges_on_r²SCAN's_structure_with_the_mean_potentials_aligned": {"r²SCAN": {"valence_band_top_eV": 0.0, "conduction_band_bottom_eV": 1.85}, "HSE06": {"valence_band_top_eV": -0.25, "conduction_band_bottom_eV": 2.01}}, "host_static_permittivity_in_r²SCAN_principal_values": [11.4, 11.4, 11.4], "r²SCAN": {"moments_and_shares": "within VASP's atomic spheres", "by_charge": {"+2": {"nearest_atoms_Å": {"P": [2.36, 2.36, 2.37, 2.38], "Ga": [2.79, 2.8, 2.81, 2.84, 2.85, 2.87]}, "largest_move_of_a_host_atom_Å": 0.12, "the_cell's_moment_μB": 4, "moment_on_the_guest_μB": 3.04, "highest_filled_orbital": {"eV": -0.09, "percent_on_the_guest": 71}, "lowest_empty_orbital": {"eV": 0.61, "percent_on_the_guest": 71}}, "+1": {"nearest_atoms_Å": {"P": [2.33, 2.33, 2.44, 2.44], "Ga": [2.78, 2.78, 2.79, 2.79, 2.8, 2.82]}, "largest_move_of_a_host_atom_Å": 0.11, "the_cell's_moment_μB": 3, "moment_on_the_guest_μB": 2.65, "highest_filled_orbital": {"eV": 0.49, "percent_on_the_guest": 71}, "lowest_empty_orbital": {"eV": 1.53, "percent_on_the_guest": 70}}, "0": {"nearest_atoms_Å": {"Ga": [2.41, 2.43, 2.45, 2.46], "P": [2.7, 2.71, 2.73, 2.74, 2.74, 2.77]}, "largest_move_of_a_host_atom_Å": 0.08, "the_cell's_moment_μB": 2, "moment_on_the_guest_μB": 2.12, "highest_filled_orbital": {"eV": 0.88, "percent_on_the_guest": 78}, "lowest_empty_orbital": {"eV": 2.17, "percent_on_the_guest": 17}}}}, "HSE06": {"moments_and_shares": "Hirshfeld's and Voronoi's, in our DFT code", "by_charge": {"+2": {"nearest_atoms_Å": {"P": [2.38, 2.38, 2.38, 2.41], "Ga": [2.8, 2.82, 2.82, 2.85, 2.85, 2.87]}, "largest_move_of_a_host_atom_Å": 0.11, "the_cell's_moment_μB": 4, "moment_on_the_guest_μB": 3.24, "highest_filled_orbital": {"eV": -0.22, "percent_on_the_guest": 1}, "lowest_empty_orbital": {"eV": 1.47, "percent_on_the_guest": 50}}, "+1": {"nearest_atoms_Å": {"P": [2.35, 2.35, 2.44, 2.45], "Ga": [2.78, 2.79, 2.79, 2.79, 2.79, 2.81]}, "largest_move_of_a_host_atom_Å": 0.11, "the_cell's_moment_μB": 3, "moment_on_the_guest_μB": 2.7, "highest_filled_orbital": {"eV": 0.21, "percent_on_the_guest": 48}, "lowest_empty_orbital": {"eV": 2.42, "percent_on_the_guest": 21}}, "0": {"nearest_atoms_Å": {"Ga": [2.43, 2.44, 2.46, 2.47], "P": [2.69, 2.71, 2.72, 2.73, 2.73, 2.76]}, "largest_move_of_a_host_atom_Å": 0.09, "the_cell's_moment_μB": 2, "moment_on_the_guest_μB": 2.19, "highest_filled_orbital": {"eV": 0.88, "percent_on_the_guest": 59}, "lowest_empty_orbital": {"eV": 2.62, "percent_on_the_guest": 6}}}}, "DD-RSH-CAM": {"moments_and_shares": "Hirshfeld's and Voronoi's, in our DFT code", "by_charge": {"+2": {"nearest_atoms_Å": {"P": [2.4, 2.4, 2.41, 2.43], "Ga": [2.81, 2.83, 2.83, 2.86, 2.86, 2.87]}, "largest_move_of_a_host_atom_Å": 0.12, "the_cell's_moment_μB": 4, "moment_on_the_guest_μB": 3.54, "highest_filled_orbital": {"eV": -0.24, "percent_on_the_guest": 1}, "lowest_empty_orbital": {"eV": 2.15, "percent_on_the_guest": 28}}, "+1": {"nearest_atoms_Å": {"P": [2.36, 2.36, 2.46, 2.46], "Ga": [2.78, 2.79, 2.8, 2.8, 2.8, 2.83]}, "largest_move_of_a_host_atom_Å": 0.11, "the_cell's_moment_μB": 3, "moment_on_the_guest_μB": 2.94, "highest_filled_orbital": {"eV": 0.35, "percent_on_the_guest": 49}, "lowest_empty_orbital": {"eV": 2.61, "percent_on_the_guest": 7}}, "0": {"nearest_atoms_Å": {"Ga": [2.49, 2.49, 2.52, 2.53], "P": [2.67, 2.71, 2.72, 2.73, 2.73, 2.75]}, "largest_move_of_a_host_atom_Å": 0.19, "the_cell's_moment_μB": 2, "moment_on_the_guest_μB": 2.88, "highest_filled_orbital": {"eV": 2.08, "percent_on_the_guest": 10}, "lowest_empty_orbital": {"eV": 2.63, "percent_on_the_guest": 7}}}}}, "structure": {"host": {"relaxed_in": "r²SCAN", "relaxed_by": "our DFT code", "cell": {"a": 5.452}, "sites": [["Ga", "4a", 0, 0, 0], ["P", "4c", 0.25, 0.25, 0.25]], "starting_structure": "a measured one from the Crystallography Open Database"}, "defect_in_r²SCAN": {"supercell_vectors_Å": [[-8.178, 0.0, 8.178], [0.0, 8.178, 8.178], [-8.178, 8.178, 0.0]], "the_16_nearest_atoms_from_the_guest_by_charge_Å": {"+2": [["P", -1.33, -1.42, -1.34], ["P", -1.36, 1.33, 1.41], ["P", 1.41, 1.33, -1.36], ["P", 1.36, -1.4, 1.36], ["Ga", 0.02, 2.79, 0.01], ["Ga", -2.8, -0.01, 0.02], ["Ga", 0.02, -0.02, -2.81], ["Ga", 0.02, -0.02, 2.84], ["Ga", 2.85, -0.02, 0.0], ["Ga", 0.02, -2.87, 0.01], ["P", -1.35, 4.07, -1.37], ["P", -4.08, 1.35, -1.37], ["P", -1.36, 1.35, -4.09], ["P", 1.4, 4.06, 1.39], ["P", -4.08, -1.41, 1.39], ["P", 1.39, -1.41, -4.08]], "+1": [["P", -1.34, -1.35, -1.34], ["P", 1.34, -1.35, 1.34], ["P", 1.41, 1.4, -1.4], ["P", -1.4, 1.41, 1.41], ["Ga", 0.01, 2.78, 0.0], ["Ga", -2.78, 0.04, 0.04], ["Ga", 0.04, 0.03, -2.79], ["Ga", -0.03, 0.04, 2.79], ["Ga", 2.8, 0.03, -0.03], ["Ga", 0.0, -2.82, 0.0], ["P", -1.37, 1.38, -4.09], ["P", -4.09, -1.36, 1.38], ["P", -4.09, 1.38, -1.36], ["P", -1.37, -1.36, 4.1], ["P", 4.09, 1.38, 1.37], ["P", -1.36, 4.1, -1.37]], "0": [["Ga", -1.39, 1.38, -1.41], ["Ga", 1.42, 1.38, 1.4], ["Ga", -1.39, -1.44, 1.41], ["Ga", 1.42, -1.44, -1.41], ["P", 0.02, 2.7, 0.0], ["P", -2.71, -0.03, 0.0], ["P", 0.01, -0.03, 2.73], ["P", 0.02, -0.02, -2.74], ["P", 2.74, -0.02, -0.01], ["P", 0.01, -2.77, 0.0], ["Ga", -1.35, 4.06, 1.36], ["Ga", -4.07, 1.33, 1.36], ["Ga", 1.38, 4.06, -1.37], ["Ga", -1.35, 1.34, 4.08], ["Ga", -4.07, -1.39, -1.36], ["Ga", 1.38, 1.33, -4.09]]}}}, "notes": {"on all the methods": ["Charges from +4 to −2 were calculated, in a supercell of 54 atoms whose images lie 11.6 Å apart. There, at one mean-value k-point, away from Γ, VASP relaxed 129 defect structures with PBEsol, and then, with r²SCAN, the best at each charge that the defect held. A relaxation stops, often at its first step in the second functional, once it is predicted to gain under 4 meV more in the first or 8 meV in the second (16 after its first step), and that gain is counted. One that runs out of steps may have up to 50 meV left. The size correction (after Kumagai and Oba) uses a static permittivity of 11.4. Of the structures in PBEsol, 72 began from random places, at charges of +3, +2, +1, 0, −1 and −2, and two of these came to no usable end. Where PBEsol left other forms near the best there, the lowest few were relaxed in r²SCAN too. Last, seven in PBEsol began from the best structure of a nearby charge. That stage, with its finds carried to nearby charges, lowered the first supercell's own state by 0.59 eV at +2 and 0.27 eV at +1. Since the first supercell's size can decide between close structures, one more of them, at a charge of 0, was relaxed in r²SCAN in a larger one too. No clearly lower state came of that. After all that, one more structure was supplied, since other runs of ours suggested a lower state or a further stable charge. At −2 there was one that we had reached by relaxations, at this charge or others, from a structure that our searches by DFT had found for another guest in this crystal. That one was relaxed in r²SCAN in the first supercell and, if it was sound there, in the larger one, which decides. That lowered r²SCAN's own state by 0.26 eV at −2. Each form that we had reached so was also tried in PBEsol at any nearby charge where it seemed promising, and only the best were supplied.", "But for what was supplied, only its likeliest places and some random ones were calculated, so a lower one may have been missed.", "A guest that takes a host atom's site, and leaves that atom between the others, can count as this defect too, but the search often misses such forms. The values aren't compared with those of the two as separate defects, which may cost less.", "Only the nearest neighbours are listed, so longer bonds may be left out.", "Every value leaves out spin–orbit coupling, which in r²SCAN narrows the host's gap by 0.03 eV (1%).", "The host was relaxed with its symmetry kept. On a coarser k-mesh that both codes took, VASP's gap with the supercell's PAW files differs from our DFT code's in HSE06 by +0.000 eV (+0.0%), and in DD-RSH-CAM by +0.011 eV (+0.5%).", "DD-RSH-CAM's share of exact exchange comes from the electronic permittivity in r²SCAN, and wasn't made self-consistent. Fitted to the screening in the random-phase approximation on r²SCAN's bands, its inverse range is 1.25 Å⁻¹.", "The search can still miss a lower structure. In 91 settled defects of a random sample, twelve further random starting structures at each charge that they held lowered the least energy at some Fermi level by over 0.1 eV in 11, in r²SCAN's first supercell. The median of those falls was 0.4 eV (17% of the gap), and the largest 1.9 eV. Counting unstable charges too, 27 of 424 states fell by over 0.1 eV. This record's values include no such further random structures.", "At a charge of +1, the stage with random starts replaced the search's earlier state, for a gain of under 0.5 eV. That earlier state didn't go on to any larger supercell or hybrid, where it could be the lower. ", "To scale any error here, 0.1 eV is 4.4% of this crystal's gap in HSE06. The tests and other runs of ours that the methods' notes cite mostly used earlier builds of the programs."], "on r²SCAN": ["Aligned by the mean electrostatic potential, HSE06's valence-band top lies 0.25 eV below r²SCAN's, and its conduction-band bottom 0.16 eV above r²SCAN's, whose gap is 1.85 eV with the supercell's settings. Unless it is said below, a deep level stays put while those edges move, so its depth changes by that edge's shift.", "With r²SCAN, VASP also relaxed the states that are stable or nearly so in a larger supercell, of 128 atoms whose images lie 15.4 Å apart, and corrected them likewise. That changed their energies by +0.06 eV at +2, +0.06 eV at +1, 0.00 eV at 0, +0.01 eV at −1 and −0.03 eV at −2. The results include those changes, while the structures and the relaxation that follows a capture are the first cell's. Any other charge takes the change of the nearest one that was repeated. Counting from the valence-band top, the first cell alone gave (+2/+1) at 0.37 eV; (+1/0) at 1.43 eV.", "No negative state was found to be stable in the gap (though the crossing (0/−1) lies only 0.08 eV inside the conduction band).", "At a charge of +2, with four unpaired electrons and 85% of the atoms' spin on one Fe, it has 4 P at 2.37 Å and 6 Ga at 2.79 to 2.87 Å. At a charge of +1, with three unpaired electrons and 90% of the atoms' spin on one Fe, it has 4 P at 2.33 to 2.44 Å and 6 Ga at 2.78 to 2.82 Å. At a charge of 0, with two unpaired electrons and 95% of the atoms' spin on one Fe, it has 4 Ga at 2.41 to 2.46 Å and 6 P at 2.70 to 2.77 Å.", "From its element at 0 K, whatever else that would form, it costs 0.09 eV less.", "At a charge of 0 the defect can capture a hole from the valence-band top, which frees 1.37 eV. The atoms then rearrange, by 17.3 amu^½ Å in mass-weighted distance, and give 0.45 eV to phonons, so the emission peaks at 0.92 eV. Of that relaxation, 0.05 eV is the correction for the cell's size, mostly for the ions' polarisation beyond it. The motion and its forces are only those within the cell. An atom moves by 1.5 Å or more, even to the nearest copy of the final structure. Any error in HSE06's gap passes into these energies. So this capture's relaxation probably includes a step from one well to another, which one pair of parabolas doesn't describe, and no phonon energy, Huang–Rhys factor, barrier or width is given. This isn't the light of a transition within Fe's own d or f shells, which wasn't calculated. In our tests of an earlier version of this method in GaN, emission peaks were 0.15 to 0.9 eV too low, or 4 to 26% of its gap.", "Where Fe has a partly filled d or f shell, its levels are less sure, since r²SCAN misplaces such a shell.", "No formation energy is given at a charge of +4, where the spin that lay lowest in PBEsol had some of its charge in a band, so that the one that was kept may be an excited state.", "The size correction reaches 1.7 eV in the first supercell, so the energy at a charge of +3 is less sure.", "The chemical potentials rest on energies at 0 K in r²SCAN, by our DFT code, of the elements, the host and any competing phases, each relaxed within its symmetry and searched for lower magnetic states in small cells. Those phases were picked from lists of known and predicted crystals by earlier calculations and learned potentials' estimates, so one may have been missed. Unmeasured cells that seem to be only the host with a little of the guest weren't counted."], "on HSE06": ["Our DFT code then relaxed the perfect cell and nine of the defect's structures in HSE06, on the same lattice. The perfect cell's atoms hardly moved. The valence-band top is the perfect cell's highest level, moved by HSE06's step from its k-point to the true top, and the gap of 2.3 eV is HSE06's by our DFT code.", "At each structure's end our DFT code searched for a lower electronic state, with the net spin free. The atoms were held in that search, so it can miss a state that is lower only once they have moved. At a charge of +4 it found a state 2.46 eV lower, with a net moment of 4.0 μB, which isn't counted, since a carrier is in a band or a wide orbital there, which gains too much by exchange with itself in so small a cell.", "Last, this hybrid relaxed the defect straight from each supplied structure. At −2 that gave the state that counts, whose gain on relaxing is from there.", "With r²SCAN, VASP also relaxed the states that are stable or nearly so in a larger supercell, of 128 atoms whose images lie 15.4 Å apart, and corrected them likewise. That changed their energies by +0.06 eV at +2, +0.06 eV at +1, 0.00 eV at 0, +0.01 eV at −1 and −0.03 eV at −2. HSE06 wasn't run in that cell, and its energies at those charges are given the same changes. Any other charge takes the change of the nearest one that was repeated.", "As the Fermi level rises through the gap, the defect's charge goes from +2 to +1, then 0. (+2/+1) lies 0.41 eV above the valence-band top and 1.85 eV below the conduction-band bottom. (+1/0) lies 1.76 eV above the valence-band top and 0.50 eV below the conduction-band bottom. No negative state was found to be stable in the gap (though the crossing (0/−2) lies only 0.23 eV inside the conduction band).", "Counting from the valence-band top, the study from r²SCAN's energies, in the same gap, has (+2/+1) at 0.37 eV; (+1/0) at 1.37 eV.", "At a charge of +2, with four unpaired electrons and 81% of the atoms' spin on one Fe, it has 4 P at 2.38 to 2.41 Å and 6 Ga at 2.80 to 2.87 Å. At a charge of +1, with three unpaired electrons and 90% of the atoms' spin on one Fe, it has 4 P at 2.35 to 2.45 Å and 6 Ga at 2.78 to 2.81 Å. At a charge of 0, with two unpaired electrons and 91% of the atoms' spin on one Fe, it has 4 Ga at 2.43 to 2.47 Å and 6 P at 2.69 to 2.76 Å.", "The defect's own relaxation in HSE06 gained 0.03 eV at +4, 0.01 eV at +3, 0.02 eV at +2, 0.01 eV at +1, 0.01 eV at 0, 0.03 eV at −1 and 0.01 eV at −2.", "At a charge of 0 the defect can capture a hole from the valence-band top, which frees 1.76 eV. The atoms then rearrange, by 17.4 amu^½ Å in mass-weighted distance, and give 0.37 eV to phonons, so the emission peaks at 1.39 eV. Of that relaxation, 0.06 eV is the correction for the cell's size, mostly for the ions' polarisation beyond it. The motion and its forces are only those within the cell. An atom moves by 1.5 Å or more, even to the nearest copy of the final structure. Any error in HSE06's gap passes into these energies. So this capture's relaxation probably includes a step from one well to another, which one pair of parabolas doesn't describe, and no phonon energy, Huang–Rhys factor, barrier or width is given. This isn't the light of a transition within Fe's own d or f shells, which wasn't calculated. This hybrid's light, as it's calculated here, wasn't checked against measurement.", "Where Fe has a partly filled d or f shell, its levels are less sure, since its starting structures and spins come mostly from semilocal functionals, and a hybrid too can misplace such a shell."], "on DD-RSH-CAM": ["Our DFT code then relaxed the perfect cell and ten of the defect's structures in DD-RSH-CAM, on the same lattice. The perfect cell's atoms hardly moved. The valence-band top is the perfect cell's highest level, moved by DD-RSH-CAM's step from its k-point to the true top, and the gap of 2.3 eV is DD-RSH-CAM's by our DFT code. DD-RSH-CAM's share of exact exchange falls from 100% at short range to 11% at long range, which is the inverse of the crystal's electronic permittivity, and is half way between at 0.4 Å.", "A carrier is widely spread in the hybrid. Such an electron's level is less sure, and for interstitial 3d metals in Si has come out too shallow.", "At each structure's end our DFT code searched for a lower electronic state, with the net spin free. The atoms were held in that search, so it can miss a state that is lower only once they have moved. At a charge of −1 the state that counts is that search's, with three unpaired electrons, and lies 0.04 eV below the state with one unpaired electron from which the search began, which is part of its gain on relaxing. At a charge of −2 the state that counts is that search's, with two unpaired electrons, and lies 2.26 eV below the state with no net spin from which the search began, which is part of its gain on relaxing.", "At a charge of −1 the defect was also relaxed from the structure and spin that it has in HSE06, which gave no clearly lower state that it holds tightly. Last, this hybrid relaxed the defect straight from each supplied structure. At −2 that came to no usable end.", "With r²SCAN, VASP also relaxed the states that are stable or nearly so in a larger supercell, of 128 atoms whose images lie 15.4 Å apart, and corrected them likewise. That changed their energies by +0.06 eV at +2, +0.06 eV at +1, 0.00 eV at 0, +0.01 eV at −1 and −0.03 eV at −2. DD-RSH-CAM wasn't run in that cell, and its energies at those charges are given the same changes. Any other charge takes the change of the nearest one that was repeated. But the hybrid's state takes +0.01 eV at −2 instead, which is r²SCAN's change for another of its structures or spins.", "As the Fermi level rises through the gap, the defect's charge goes from +2 to +1, then 0. (+2/+1) lies 1.08 eV above the valence-band top and 1.24 eV below the conduction-band bottom. (+1/0) lies 2.25 eV above the valence-band top and 0.06 eV below the conduction-band bottom. No negative state was found to be stable in the gap (though the crossing (0/−1) lies only 0.34 eV inside the conduction band).", "Counting from the valence-band top, the study from r²SCAN's energies, in HSE06's gap of 2.3 eV, has (+2/+1) at 0.37 eV; (+1/0) at 1.37 eV. That puts (+2/+1) 1.89 eV and (+1/0) 0.89 eV below HSE06's conduction-band bottom.", "At a charge of +2, with four unpaired electrons and 88% of the atoms' spin on one Fe, it has 4 P at 2.40 to 2.43 Å and 6 Ga at 2.81 to 2.87 Å. At a charge of +1, with three unpaired electrons and 94% of the atoms' spin on one Fe, it has 4 P at 2.36 to 2.46 Å and 6 Ga at 2.78 to 2.83 Å. At a charge of 0, with two unpaired electrons and 77% of the atoms' spin on one Fe, it has 4 Ga at 2.49 to 2.53 Å and 6 P at 2.67 to 2.75 Å.", "In DD-RSH-CAM some of the charge is in a band at a charge of +4, so that state is left out.", "The defect's own relaxation in DD-RSH-CAM gained 0.03 eV at +3, 0.06 eV at +2, 0.03 eV at +1, 0.12 eV at 0, 0.30 eV at −1 and 2.36 eV at −2. At a charge of 0 a carrier has a wide orbital, which in so small a cell gains up to 0.19 eV too much by exchange with itself, so it may be bound that much less.", "At a charge of +2 the defect can capture an electron from the conduction-band bottom, which frees 1.24 eV. The atoms then move, by 1.6 amu^½ Å in mass-weighted distance, and give 0.16 eV to phonons, so the emission peaks at 1.08 eV. Of that relaxation, 0.03 eV is the correction for the cell's size, mostly for the ions' polarisation beyond it. The motion and its forces are only those within the cell. By the forces that set off that motion, the phonons' mean energy is 29 meV, and so the Huang–Rhys factor is 5.5. That makes the band 0.16 eV wide at half its height in the cold, and 0.22 eV at 300 K. The two states' parabolas cross 1.8 eV up, which is the classical barrier to capture without light. Any error in DD-RSH-CAM's gap passes into these energies. Stiff modes rule the phonons' mean energy, so the Huang–Rhys factor is a lower bound. This isn't the light of a transition within Fe's own d or f shells, which wasn't calculated. This hybrid's light, as it's calculated here, wasn't checked against measurement.", "Where Fe has a partly filled d or f shell, its levels are less sure, since its starting structures and spins come mostly from semilocal functionals, and a hybrid too can misplace such a shell."]}, "run_times": ["HSE06 single point, with a search for lower states, in our DFT code (54 atoms): 11 s on one H100.", "HSE06 relaxation, with a search for lower states, in our DFT code, 2 runs (54 to 55 atoms): 16 to 19 s each on one H100.", "HSE06 band edges of the host in our DFT code (2 atoms): 7 s on 16 vCPUs (AMD EPYC).", "HSE06 relaxation, with a search for lower states, in our DFT code, 9 runs (55 atoms): 673 to 2,879 s each on 8 vCPUs (Intel Xeon).", "DD-RSH-CAM single point, with a search for lower states, in our DFT code (54 atoms): 19 s on one H200.", "DD-RSH-CAM relaxation, with a search for lower states, in our DFT code, 2 runs (54 to 55 atoms): 13 to 69 s each on one H100.", "DD-RSH-CAM band edges of the host in our DFT code (2 atoms): 9 s on 16 vCPUs (AMD EPYC).", "DD-RSH-CAM relaxation, with a search for lower states, in our DFT code, 10 runs (55 atoms): 1,507 to 6,435 s each on 8 vCPUs (AMD EPYC, Intel Xeon).", "HSE06 single point, with a search for lower states, in our DFT code (55 atoms): 1,065 s on 8 vCPUs (Intel Xeon).", "DD-RSH-CAM single point, with a search for lower states, in our DFT code (55 atoms): 3,171 s on 8 vCPUs (Intel Xeon).", "HSE06 single point of a reference in our DFT code (1 atoms): 43 s on 8 vCPUs (AMD EPYC).", "r²SCAN single point, with a search for lower states, in our DFT code, 4 runs (54 to 55 atoms): 47 to 344 s each on 8 vCPUs (AMD EPYC, Intel Xeon).", "r²SCAN single point of a reference in our DFT code (1 atoms): 4 s on 8 vCPUs (AMD EPYC)."]}